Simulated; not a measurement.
{"formula": "Si", "crystal": "Si", "space_group": "Fd-3m", "property": "how much a point defect lowers the lattice thermal conductivity", "of": {"defect": "B on Si's site", "site": "8a (0.125, 0.125, 0.125)", "charge": -1, "unpaired_electrons": 0, "guest's_distance_from_that_site_in_r²SCAN_Å": 0.0, "masses_amu": {"B": 10.8, "Si": 28.1}, "1e20_per_cm3_as_percent_of_the_atoms": 0.2}, "series": ["Defects on Si's site in Si, at a charge of −1, as scatterers of heat", "B on Si's site in Si, at each charge, as a scatterer of heat", "B on Si's site in different crystals, at a charge of −1, as a scatterer of heat"], "method": {"programs": "VASP 6.6.1 for the forces, phono3py 4.13 for three-phonon scattering and the Boltzmann equation, FourPhonon 1.3 for four-phonon scattering, and our own scripts for the sum over the three lowest branches, isotope scattering (by Tamura's formula), relaxations, force constants and T-matrix", "steps": ["The defect's spin and starting structure were taken from a separate search of ours in VASP, among several structures. By that search's energies in r²SCAN, set against HSE06's band edges, this is its stable charge for Fermi levels from 0.05 to 1.14 eV above the valence-band top, in a gap of 1.14 eV.", "It was relaxed in r²SCAN in supercells of 64 and 216 sites, and from r²SCAN's structure in HSE06 and in PBEsol in 64, each at that method's own lattice constants, in a uniform background charge. Since one k-point can distort a defect in the small supercell, r²SCAN relaxed it there with 4 symmetric ones, and the force that one alone then leaves was taken out of the other two methods' relaxations. Its distances and stretching constants are given for the large supercell in r²SCAN, and for the small one in the other two.", "In each of those, force constants were calculated for the guest and its first neighbours, and for any far-moved or spin-bearing atoms and their neighbours, by moves of ±0.02 Å, with symmetry used for equivalent atoms. In r²SCAN's small supercell that was done for the nearest 17 atoms, out to about the second neighbours, and every method takes the outer ones' part from there. HSE06 and PBEsol take the change from the small supercell to the large one from r²SCAN. Further out, to about 11 Å, the change in the force constants comes from the defect's strain and the pure crystal's third-order constants.", "Each phonon's rate of scattering is the T-matrix's, which holds to all orders for one defect in an endless crystal (after Mingo and others, 2010). It's averaged over the defect's orientations, multiplied by the concentration, and added to the phonon's other rates. A rate that is given for a frequency is a weighted mean over the phonons within about 12% of it, each scaled to it as the fourth power (or within about 20% and as the square, for the pure crystal's). So near a sharp resonance it can be far from the rate at that very frequency. Mass and bonds interfere, so their separate parts don't add up to the whole. A resonance here is a frequency at which one scattering channel's phase shift rises through an odd multiple of π/2, where that channel scatters as strongly as it can. It may be sharp or very broad, and is counted only if the shift goes on by at least 0.1π before it falls back. The shifts are found with the crystal's spectrum smoothed over about 0.2% of its highest frequency, so a resonance that needs a sharper feature of that spectrum, such as a flat band's edge, isn't counted. In 200 tests on coarser grids of frequencies and wavevectors, 96% gave the same result within 3%. In the others the lowest resonance moved by up to 60%, or was found on only one grid.", "The pure crystal was relaxed in each method, at 0 K and with no thermal expansion. HSE06's was relaxed in r²SCAN with the hybrid's change in the forces and stress added, as found in a supercell of 64 atoms.", "Its harmonic force constants come from moving each atom by ±0.02 Å, in r²SCAN in a supercell of 216 atoms. HSE06's and PBEsol's are those, plus the method's own difference from r²SCAN in 64 atoms. Each supercell has one k-point, away from Γ, and a cutoff of 420 eV.", "Its third- and fourth-order constants were fitted to the forces in small, randomly shaken supercells, in r²SCAN and in PBEsol. HSE06 has no fit of its own. It takes r²SCAN's, with the third order multiplied by 1.02, the ratio of the two methods' cubic forces in one shaken supercell.", "The conductivity is the lattice's alone, with three-phonon, four-phonon and natural isotope scattering, and is a mean over directions unless one is named. Relaxation times were summed over a mesh of 29,791 wavevectors, except in the three lowest branches, which our own script summed over 6,000 distinct ones that crowd towards Γ. There the three- and four-phonon rates are interpolated, with the three-phonon ones near Γ calculated on meshes two and four times as fine. For longer waves than were calculated, both are taken to fall as the square of the frequency. What the full solution of the Boltzmann equation adds to the relaxation times' result was taken from a mesh of 9,261 wavevectors, and the tunnelling between branches was added."], "known_error": "This method missed our pass mark against measurements at 300 K. For 11 impurities that give few free carriers, r²SCAN's added thermal resistivity is typically off by a factor of 1.6, either way, where the mark was 1.5. The worst three are off by 2.5 to 3, and the conductivity itself typically by 22%. Of 21 pairs of their samples that differ clearly, 15 are in the right order. A twelfth impurity gave no result. It's much worse for dopants that give free carriers. For five in Si, 3C-SiC and GaN, the measured added resistivity is typically four times r²SCAN's, and can be far more, probably because the carriers' own scattering is left out. So these values aren't those of a crystal with that many free carriers. The change in the force constants is cut off beyond the nearest atoms, in every method alike. Against r²SCAN's own forces for a frozen sound wave, on ten dopants, that put the bonds' part of the scattering off by about 10% in the middle of the acoustic band, and by a typical factor of 1.5 (2.7 at worst) at the lowest frequencies tested, either way. Against published calculations of 12 defects, r²SCAN's added resistivity is within 40% for nine. For three shallow dopants it's about two to four times smaller than theirs, which we haven't explained."}, "results": {"r²SCAN": {"mean_conductivity_at_300_K_without_free_carriers_W_per_m_K": {"pure": 159, "1e17 per cm³": 159, "1e18 per cm³": 158, "1e19 per cm³": 153, "1e20 per cm³": 123, "1e21 per cm³": 70.1}, "defects_per_cm3_that_lower_it_by": {"a tenth": 3e+19, "half": 6.6e+20}, "with_1e20_defects_per_cm3": {"fall_at_300_K_percent": 23, "added_thermal_resistivity_at_300_K_m_K_per_kW": 1.8, "conductivity_at_300_K_with_part_of_the_scattering_W_per_m_K": {"the change of mass alone": 138, "the change of the bonds alone": 135}, "other_conductivities_W_per_m_K": {"at 200 K": {"pure": 285, "with_defects": 206}, "at 400 K": {"pure": 110, "with_defects": 89.6}, "at 600 K": {"pure": 67.1, "with_defects": 57.9}, "with boundaries that limit free paths to 20 nm, at 300 K": {"pure": 17.9, "with_defects": 15.2}, "with boundaries that limit free paths to 100 nm, at 300 K": {"pure": 46.2, "with_defects": 34.0}, "with boundaries that limit free paths to 1000 nm, at 300 K": {"pure": 95.0, "with_defects": 66.6}}, "below_which_half_of_the_heat_is_carried_by_relaxation_times_at_300_K": {"frequency_THz": {"pure": 3.1}, "free_path_nm": {"pure": 370}}, "mean_scattering_rates_of_phonons_at_300_K_per_ns": {"1 THz": {"by_the_defects": 0.014, "by_their_mass_alone": 0.0097, "by_their_bonds_alone": 0.0047, "in_the_pure_crystal": 0.95}, "1.5 THz": {"by_the_defects": 0.078, "by_their_mass_alone": 0.05, "by_their_bonds_alone": 0.028, "in_the_pure_crystal": 2.5}, "2 THz": {"by_the_defects": 0.28, "by_their_mass_alone": 0.17, "by_their_bonds_alone": 0.11, "in_the_pure_crystal": 5.5}, "3 THz": {"by_the_defects": 2.3, "by_their_mass_alone": 1.1, "by_their_bonds_alone": 1.2, "in_the_pure_crystal": 14}, "4 THz": {"by_the_defects": 18, "by_their_mass_alone": 6.2, "by_their_bonds_alone": 12, "in_the_pure_crystal": 41}, "6 THz": {"by_the_defects": 75, "by_their_mass_alone": 25, "by_their_bonds_alone": 40, "in_the_pure_crystal": 53}}}, "lowest_resonance": {"frequency_THz": 7.0}, "the_guest's_neighbours": [{"to": "4 Si", "distance_Å": 2.08, "stretching_constant_eV_per_Å2": 6.3}], "Si's_neighbours_in_the_pure_crystal": [{"to": "4 Si", "distance_Å": 2.36, "stretching_constant_eV_per_Å2": 7.8}], "principal_stiffnesses_against_moving_that_atom_alone_eV_per_Å2": {"B": [13.0, 13.0, 13.0], "Si in the pure crystal": [13.8, 13.8, 13.8]}}, "HSE06": {"mean_conductivity_at_300_K_without_free_carriers_W_per_m_K": {"pure": 167, "1e17 per cm³": 167, "1e18 per cm³": 167, "1e19 per cm³": 161, "1e20 per cm³": 130, "1e21 per cm³": 73.7}, "defects_per_cm3_that_lower_it_by": {"a tenth": 3.1e+19, "half": 6.6e+20}, "with_1e20_defects_per_cm3": {"fall_at_300_K_percent": 22, "added_thermal_resistivity_at_300_K_m_K_per_kW": 1.7, "conductivity_at_300_K_with_part_of_the_scattering_W_per_m_K": {"the change of mass alone": 146, "the change of the bonds alone": 142}, "other_conductivities_W_per_m_K": {"at 200 K": {"pure": 302, "with_defects": 218}, "at 400 K": {"pure": 116, "with_defects": 94.7}, "at 600 K": {"pure": 70.9, "with_defects": 61.3}, "with boundaries that limit free paths to 20 nm, at 300 K": {"pure": 18.1, "with_defects": 15.4}, "with boundaries that limit free paths to 100 nm, at 300 K": {"pure": 46.6, "with_defects": 34.3}, "with boundaries that limit free paths to 1000 nm, at 300 K": {"pure": 97.0, "with_defects": 68.0}}, "below_which_half_of_the_heat_is_carried_by_relaxation_times_at_300_K": {"frequency_THz": {"pure": 3.0}, "free_path_nm": {"pure": 440}}, "mean_scattering_rates_of_phonons_at_300_K_per_ns": {"1 THz": {"by_the_defects": 0.015, "by_their_mass_alone": 0.0095, "by_their_bonds_alone": 0.005, "in_the_pure_crystal": 0.88}, "1.5 THz": {"by_the_defects": 0.079, "by_their_mass_alone": 0.049, "by_their_bonds_alone": 0.03, "in_the_pure_crystal": 2.3}, "2 THz": {"by_the_defects": 0.28, "by_their_mass_alone": 0.16, "by_their_bonds_alone": 0.12, "in_the_pure_crystal": 5.0}, "3 THz": {"by_the_defects": 2.3, "by_their_mass_alone": 1.1, "by_their_bonds_alone": 1.3, "in_the_pure_crystal": 13}, "4 THz": {"by_the_defects": 18, "by_their_mass_alone": 6.2, "by_their_bonds_alone": 12, "in_the_pure_crystal": 39}, "6 THz": {"by_the_defects": 77, "by_their_mass_alone": 25, "by_their_bonds_alone": 42, "in_the_pure_crystal": 56}}}, "lowest_resonance": {"frequency_THz": 7.0}, "the_guest's_neighbours": [{"to": "4 Si", "distance_Å": 2.09, "stretching_constant_eV_per_Å2": 6.4}], "Si's_neighbours_in_the_pure_crystal": [{"to": "4 Si", "distance_Å": 2.35, "stretching_constant_eV_per_Å2": 8.1}], "principal_stiffnesses_against_moving_that_atom_alone_eV_per_Å2": {"B": [13.6, 13.6, 13.6], "Si in the pure crystal": [14.3, 14.3, 14.3]}}, "PBEsol": {"mean_conductivity_at_300_K_without_free_carriers_W_per_m_K": {"pure": 127, "1e17 per cm³": 127, "1e18 per cm³": 127, "1e19 per cm³": 123, "1e20 per cm³": 103, "1e21 per cm³": 59.8}, "defects_per_cm3_that_lower_it_by": {"a tenth": 4e+19, "half": 8.1e+20}, "with_1e20_defects_per_cm3": {"fall_at_300_K_percent": 19, "added_thermal_resistivity_at_300_K_m_K_per_kW": 1.9, "conductivity_at_300_K_with_part_of_the_scattering_W_per_m_K": {"the change of mass alone": 115, "the change of the bonds alone": 111}, "other_conductivities_W_per_m_K": {"at 200 K": {"pure": 231, "with_defects": 172}, "at 400 K": {"pure": 87.3, "with_defects": 73.8}, "at 600 K": {"pure": 52.9, "with_defects": 47.2}, "with boundaries that limit free paths to 20 nm, at 300 K": {"pure": 15.3, "with_defects": 13.1}, "with boundaries that limit free paths to 100 nm, at 300 K": {"pure": 36.2, "with_defects": 27.8}, "with boundaries that limit free paths to 1000 nm, at 300 K": {"pure": 73.1, "with_defects": 54.2}}, "below_which_half_of_the_heat_is_carried_by_relaxation_times_at_300_K": {"frequency_THz": {"pure": 2.6}, "free_path_nm": {"pure": 540}}, "mean_scattering_rates_of_phonons_at_300_K_per_ns": {"1 THz": {"by_the_defects": 0.02, "by_their_mass_alone": 0.012, "by_their_bonds_alone": 0.0075, "in_the_pure_crystal": 1.1}, "1.5 THz": {"by_the_defects": 0.11, "by_their_mass_alone": 0.062, "by_their_bonds_alone": 0.047, "in_the_pure_crystal": 2.8}, "2 THz": {"by_the_defects": 0.42, "by_their_mass_alone": 0.21, "by_their_bonds_alone": 0.2, "in_the_pure_crystal": 6.3}, "3 THz": {"by_the_defects": 6.0, "by_their_mass_alone": 2.0, "by_their_bonds_alone": 3.9, "in_the_pure_crystal": 21}, "4 THz": {"by_the_defects": 39, "by_their_mass_alone": 10, "by_their_bonds_alone": 32, "in_the_pure_crystal": 66}, "6 THz": {"by_the_defects": 100, "by_their_mass_alone": 34, "by_their_bonds_alone": 78, "in_the_pure_crystal": 84}}}, "lowest_resonance": {"frequency_THz": 6.4}, "the_guest's_neighbours": [{"to": "4 Si", "distance_Å": 2.08, "stretching_constant_eV_per_Å2": 6.5}], "Si's_neighbours_in_the_pure_crystal": [{"to": "4 Si", "distance_Å": 2.35, "stretching_constant_eV_per_Å2": 7.7}], "principal_stiffnesses_against_moving_that_atom_alone_eV_per_Å2": {"B": [13.1, 13.1, 13.1], "Si in the pure crystal": [13.1, 13.1, 13.1]}}}, "agreement": "At 300 K, 1e20 of these defects per cm³ lower the mean conductivity by 23% in r²SCAN, 22% in HSE06 and 19% in PBEsol. So the methods agree closely on the added resistivity, whose largest value is 1.10 times the smallest. Beside that of the Si that it replaces, the guest's mean stiffness is 6% lower in r²SCAN, 5% lower in HSE06 and the same in PBEsol. In every method the changes of mass and of the bonds scatter about equally. The lowest resonance is at 7.0 THz in r²SCAN, 7.0 THz in HSE06 and 6.4 THz in PBEsol.", "structure": {"host": {"cell_in_Å": {"r²SCAN": {"a": 5.44}, "HSE06": {"a": 5.432}, "PBEsol": {"a": 5.436}}, "sites_in_r²SCAN": [["Si", "8a", 0.125, 0.125, 0.125]], "origin_choice": 2, "starting_structure": "a measured one from the Crystallography Open Database"}, "the_guest's_place_in_r²SCAN_as_fractions_of_the_cell": [0.125, 0.125, 0.125], "nearby_atoms_in_r²SCAN_in_Å_from_the_guest_with_x_along_a_and_y_in_the_plane_of_a_and_b": [["B", 0.0, 0.0, 0.0], ["Si", 1.2, -1.2, 1.21], ["Si", 1.2, 1.21, -1.2], ["Si", -1.21, -1.2, -1.2], ["Si", -1.2, 1.2, 1.2], ["Si", -0.02, 2.67, 2.67], ["Si", -0.02, -2.66, -2.66], ["Si", -2.67, -2.66, -0.01], ["Si", -2.67, 0.02, 2.67], ["Si", 2.66, 2.67, -0.01], ["Si", 2.66, 0.02, -2.66], ["Si", 0.01, 2.67, -2.66], ["Si", -2.67, -0.01, -2.66], ["Si", -2.67, 2.67, 0.02], ["Si", 0.01, -2.66, 2.67], ["Si", 2.66, -2.66, 0.02], ["Si", 2.66, -0.01, 2.67]]}, "notes": {"on all the methods": ["These values are for this defect alone, spread at random, with no clusters or precipitates. The higher concentrations may be far more than the crystal can dissolve.", "A charged defect comes with free carriers or with other defects that balance its charge, and their own scattering is left out, as is any heat that carriers conduct. For a shallow dopant, the free carriers can scatter more than the dopant does.", "Spin–orbit coupling is left out.", "In r²SCAN, the added resistivity at 1e20 per cm³ changes by 1.7% without the finest mesh of wavevectors, by relaxation times, and by 1.3% if the second neighbours' own force constants come from the strain alone.", "The pure crystal's own force constants and scattering rates were calculated once beforehand, in 83 core-hours, which the runs below leave out.", "VASP prints its BRMIX warning once in a charged cell's first, rough run, since that starts from neutral atoms' density. That one is harmless."]}, "run_times": ["r²SCAN relaxation in VASP, 2 runs (64 to 216 atoms): 215 to 844 s each on 32 vCPUs (AMD EPYC).", "r²SCAN relaxation in VASP (64 atoms): 43 s on 16 vCPUs (AMD EPYC).", "r²SCAN force constants in VASP (64 atoms): 390 s on 16 vCPUs (Intel Xeon).", "the change in the force constants, and the supercell's stability, 4 runs: 2 to 3 s each on 4 vCPUs (AMD EPYC).", "r²SCAN force constants in VASP, 2 runs (216 atoms): 1,042 to 1,169 s each on 32 vCPUs (AMD EPYC).", "the T-matrix, and the Boltzmann equation in phono3py, 3 runs: 366 to 474 s each on 16 vCPUs (AMD EPYC).", "the scattering's phase shifts, for any resonances, 3 runs: 102 to 109 s each on 16 vCPUs (AMD EPYC).", "HSE06 relaxation in VASP (64 atoms): 265 s on 16 vCPUs (AMD EPYC).", "HSE06 force constants in VASP (64 atoms): 1,065 s on 16 vCPUs (AMD EPYC).", "PBEsol relaxation in VASP (64 atoms): 103 s on 16 vCPUs (AMD EPYC).", "PBEsol force constants in VASP (64 atoms): 237 s on 16 vCPUs (AMD EPYC)."]}